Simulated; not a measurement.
{"material": "amorphous Hf₀.₆Ti₀.₄O₂ on GaN", "family": "amorphous insulators on GaN and silicon carbide", "design": {"channel": "GaN", "host": "Hf", "guest": "Ti", "share": 0.4, "nitrogen": 0}, "what": "one cell of amorphous Hf₀.₆Ti₀.₄O₂", "formula": "Hf21Ti14O70", "method": "Quenched from the melt with the learned potential PET-MAD, which also gave the vibrations, and relaxed with its cell in r²SCAN (our DFT code). The gap with vibrations is from one snapshot, so its difference from the gap at rest is noisy. A gap is at Γ. It passes over one filled level for every 20 anions, and up to as many empty ones that are spread over fewer than ten atoms. The optical permittivity is from r²SCAN in VASP.", "check_against_measurements": {"summary": "Barriers for holes were compared with 18 photoemission values from three groups, mostly of simple oxides on GaN. A change of insulator within one group's values was 0.63 eV off, against 1.03 eV for predicting no change, but among the metal oxides alone it was hardly better than predicting no change. Barriers for electrons failed the same check (1.6 eV off, no better than no change), and oxynitrides, the interface's own dipole and the other properties are unchecked.", "properties": {"barrier for holes": {"bar": "missed, with an error in a change of 0.63 eV, where 0.5 was allowed and predicting no change gives 1.03", "least_change_taken_as_resolved": "0.65 eV"}}, "failed": {"barrier for electrons": "an error in a change of 1.63 eV, against a bar of 0.50 and 1.60 for predicting no change"}}, "known_limit": "Against 12 measured cases on GaN and SiC, ten of this method's conduction edges were within about 0.8 eV, as often high as low. MgO's was about 3 eV too low, and that of an oxide of Al and Ti 1.5 eV too high. So a change in the barrier for electrons between insulators was no better than predicting none.", "caveats": ["By our own rule, a cell is partly crystallised if its cations' strongest Bragg peak is over half a perfect crystal's. Glassy ones have 0.15 to 0.4 of it, and some lie between.", "The hybrid's gaps of these glasses can miss those of real films by about 2 eV either way. Silica's is 9.9 eV against a measured 8.9 (Afanas'ev and Stesmans, 2000), and MgO's barriers on GaN are 2.3 eV for holes and 0.1 for electrons, against a measured 1.2 and 2.8 (Supardan and colleagues, 2019)."], "quench_ps": 14.4, "partly_crystallised": false, "density_g_cm3": 6.887, "optical_permittivity_zz": 4.455, "gap_ev": {"r2scan": 3.79, "hse06": 5.016, "dielectric_dependent_pbe0": 5.535, "dielectric_dependent_pbe0_with_vibrations": 5.342}, "cations": {"Hf": {"anions_around": 6.333, "median_bond_angstrom": 2.102}, "Ti": {"anions_around": 5.714, "median_bond_angstrom": 1.952}}, "largest_force_left_ev_angstrom": 0.049, "structure_from_learned_potential": {"lattice_angstrom": [[11.02, 0.0, 0.0], [0.0, 11.02, 0.0], [0.0, 0.0, 11.02]], "sites_fractional": [["O", 0.534, 0.9232, 0.0589], ["Hf", 0.5166, 0.3247, 0.0282], ["Hf", 0.1721, 0.1389, 0.135], ["O", 0.3623, 0.4277, 0.7682], ["Hf", 0.4136, 0.6711, 0.4231], ["O", 0.0372, 0.5361, 0.3145], ["O", 0.45, 0.5343, 0.2945], ["Hf", 0.9978, 0.7389, 0.6999], ["O", 0.9241, 0.3029, 0.3586], ["O", 0.3788, 0.8004, 0.7001], ["Hf", 0.012, 0.3849, 0.2201], ["O", 0.1562, 0.7068, 0.5923], ["O", 0.7723, 0.4783, 0.448], ["Hf", 0.5725, 0.7611, 0.1297], ["O", 0.5489, 0.033, 0.2886], ["O", 0.5397, 0.6689, 0.7931], ["O", 0.027, 0.7533, 0.3662], ["O", 0.2769, 0.9598, 0.9244], ["O", 0.8065, 0.7035, 0.7221], ["Hf", 0.3811, 0.6108, 0.7418], ["O", 0.6985, 0.5081, 0.7133], ["O", 0.8333, 0.5568, 0.9183], ["Hf", 0.3055, 0.3726, 0.5978], ["O", 0.3712, 0.4508, 0.0106], ["O", 0.0608, 0.0092, 0.0681], ["O", 0.326, 0.3563, 0.4157], ["O", 0.1247, 0.4724, 0.9865], ["Ti", 0.6763, 0.0313, 0.1136], ["O", 0.2575, 0.6357, 0.8614], ["O", 0.9054, 0.4749, 0.1059], ["O", 0.4948, 0.0149, 0.7952], ["Ti", 0.0316, 0.4432, 0.6731], ["Ti", 0.7411, 0.5159, 0.0714], ["Ti", 0.2377, 0.849, 0.6098], ["O", 0.577, 0.2525, 0.8391], ["O", 0.4374, 0.3046, 0.2022], ["O", 0.2297, 0.5629, 0.1791], ["O", 0.6833, 0.2693, 0.6493], ["Ti", 0.3292, 0.406, 0.2619], ["O", 0.3519, 0.8424, 0.4688], ["Hf", 0.9101, 0.1238, 0.3007], ["O", 0.7561, 0.1257, 0.2145], ["O", 0.6487, 0.4042, 0.159], ["O", 0.9028, 0.3561, 0.6372], ["O", 0.1367, 0.8631, 0.7474], ["O", 0.7268, 0.035, 0.7154], ["Ti", 0.1313, 0.6945, 0.2224], ["Hf", 0.8242, 0.9314, 0.8249], ["O", 0.5847, 0.6099, 0.4708], ["O", 0.4801, 0.7851, 0.2869], ["Ti", 0.0919, 0.601, 0.4573], ["Hf", 0.9444, 0.1576, 0.963], ["O", 0.1348, 0.4549, 0.5386], ["O", 0.6184, 0.8375, 0.6117], ["Ti", 0.0863, 0.9212, 0.363], ["Ti", 0.7045, 0.6383, 0.8384], ["O", 0.0981, 0.0843, 0.3007], ["Hf", 0.4221, 0.0458, 0.9731], ["O", 0.1233, 0.2194, 0.9654], ["O", 0.4178, 0.7014, 0.0538], ["Ti", 0.5557, 0.1569, 0.6941], ["Ti", 0.7135, 0.3517, 0.8013], ["O", 0.2343, 0.6423, 0.3801], ["O", 0.7931, 0.0342, 0.9852], ["O", 0.9682, 0.2161, 0.1421], ["Ti", 0.5417, 0.8499, 0.7505], ["Hf", 0.8446, 0.7671, 0.2781], ["O", 0.7273, 0.8655, 0.1785], ["O", 0.2052, 0.8549, 0.2595], ["Hf", 0.7481, 0.6244, 0.5591], ["O", 0.1554, 0.3391, 0.7313], ["O", 0.9478, 0.607, 0.5637], ["Hf", 0.3799, 0.9464, 0.3043], ["Hf", 0.0001, 0.6037, 0.978], ["O", 0.1523, 0.7321, 0.0422], ["Hf", 0.1131, 0.8961, 0.9343], ["Hf", 0.7901, 0.2994, 0.5027], ["Hf", 0.7537, 0.9573, 0.5489], ["O", 0.8273, 0.1168, 0.4714], ["O", 0.6744, 0.8289, 0.8608], ["O", 0.1832, 0.3176, 0.2036], ["O", 0.7139, 0.6208, 0.233], ["Hf", 0.2388, 0.354, 0.9034], ["O", 0.6636, 0.6552, 0.0133], ["O", 0.3665, 0.5507, 0.5689], ["Ti", 0.5186, 0.15, 0.4], ["O", 0.3666, 0.0938, 0.4081], ["O", 0.3274, 0.047, 0.1504], ["O", 0.7795, 0.7776, 0.4521], ["O", 0.5918, 0.0749, 0.5318], ["Hf", 0.6221, 0.4765, 0.3315], ["O", 0.0278, 0.5706, 0.7848], ["O", 0.6423, 0.4382, 0.9396], ["O", 0.9639, 0.6996, 0.1499], ["O", 0.8434, 0.2808, 0.8772], ["O", 0.571, 0.149, 0.0528], ["O", 0.9145, 0.9402, 0.3251], ["O", 0.1387, 0.948, 0.5119], ["Ti", 0.2933, 0.6084, 0.0234], ["O", 0.8976, 0.894, 0.6474], ["O", 0.6212, 0.3015, 0.4028], ["O", 0.362, 0.2227, 0.9618], ["O", 0.4254, 0.2311, 0.6271], ["O", 0.9608, 0.7807, 0.886], ["O", 0.986, 0.0233, 0.8494]]}, "structure_after_r2scan": {"lattice_angstrom": [[11.035, 0.091, -0.022], [0.091, 10.855, 0.335], [-0.022, 0.335, 11.159]], "sites_fractional": [["O", 0.5411, 0.9256, 0.0454], ["Hf", 0.5086, 0.3264, 0.0586], ["Hf", 0.1798, 0.141, 0.1232], ["O", 0.3773, 0.4153, 0.7796], ["Hf", 0.4114, 0.6649, 0.4248], ["O", 0.0477, 0.5313, 0.3125], ["O", 0.4503, 0.5286, 0.3041], ["Hf", 0.9958, 0.7378, 0.7007], ["O", 0.9276, 0.3057, 0.3465], ["O", 0.3728, 0.794, 0.7044], ["Hf", 0.0224, 0.3914, 0.2048], ["O", 0.1518, 0.7046, 0.5919], ["O", 0.7803, 0.4814, 0.4516], ["Hf", 0.5744, 0.7609, 0.1317], ["O", 0.5518, 0.0279, 0.282], ["O", 0.5373, 0.6668, 0.8038], ["O", 0.023, 0.7477, 0.3663], ["O", 0.2746, 0.9774, 0.921], ["O", 0.8084, 0.6968, 0.7138], ["Hf", 0.3848, 0.6023, 0.7498], ["O", 0.6891, 0.5087, 0.7178], ["O", 0.8273, 0.5535, 0.9178], ["Hf", 0.3055, 0.3703, 0.6144], ["O", 0.3683, 0.452, 0.039], ["O", 0.063, 0.0152, 0.0585], ["O", 0.3142, 0.3603, 0.4273], ["O", 0.1046, 0.47, 0.0221], ["Ti", 0.6815, 0.0322, 0.1058], ["O", 0.258, 0.5888, 0.8725], ["O", 0.8902, 0.4904, 0.1184], ["O", 0.4916, 0.0096, 0.7884], ["Ti", 0.0274, 0.446, 0.6775], ["Ti", 0.7304, 0.5082, 0.0653], ["Ti", 0.2338, 0.8451, 0.6054], ["O", 0.5774, 0.2312, 0.8268], ["O", 0.4459, 0.2876, 0.2347], ["O", 0.2394, 0.5697, 0.1883], ["O", 0.6861, 0.2781, 0.6415], ["Ti", 0.3289, 0.4005, 0.2758], ["O", 0.3506, 0.8366, 0.4687], ["Hf", 0.9112, 0.13, 0.2907], ["O", 0.7582, 0.1285, 0.2026], ["O", 0.6357, 0.4126, 0.1696], ["O", 0.9183, 0.3434, 0.6306], ["O", 0.1374, 0.8577, 0.7464], ["O", 0.7212, 0.0379, 0.7051], ["Ti", 0.13, 0.6946, 0.2257], ["Hf", 0.8264, 0.942, 0.8215], ["O", 0.5839, 0.6069, 0.4757], ["O", 0.4745, 0.782, 0.2821], ["Ti", 0.0899, 0.5949, 0.4577], ["Hf", 0.9496, 0.1626, 0.9588], ["O", 0.1349, 0.4514, 0.5466], ["O", 0.6098, 0.8385, 0.6094], ["Ti", 0.0842, 0.9195, 0.3558], ["Ti", 0.706, 0.6434, 0.835], ["O", 0.1, 0.0821, 0.2879], ["Hf", 0.4277, 0.0544, 0.9602], ["O", 0.1224, 0.2327, 0.9597], ["O", 0.4196, 0.711, 0.0468], ["Ti", 0.5633, 0.155, 0.6807], ["Ti", 0.6993, 0.3437, 0.8001], ["O", 0.2326, 0.6389, 0.3863], ["O", 0.7942, 0.0382, 0.9779], ["O", 0.9709, 0.2263, 0.1325], ["Ti", 0.5364, 0.8482, 0.7475], ["Hf", 0.844, 0.7667, 0.2791], ["O", 0.7269, 0.8672, 0.1736], ["O", 0.2023, 0.8506, 0.2572], ["Hf", 0.747, 0.6195, 0.5612], ["O", 0.162, 0.3527, 0.7453], ["O", 0.9519, 0.5983, 0.5734], ["Hf", 0.3824, 0.9481, 0.3034], ["Hf", 0.9886, 0.6101, 0.9836], ["O", 0.1531, 0.7337, 0.0313], ["Hf", 0.115, 0.905, 0.9251], ["Hf", 0.8027, 0.2949, 0.4991], ["Hf", 0.7494, 0.957, 0.5445], ["O", 0.8338, 0.1116, 0.4627], ["O", 0.682, 0.8258, 0.8483], ["O", 0.1936, 0.3117, 0.2039], ["O", 0.7084, 0.6322, 0.2395], ["Hf", 0.2382, 0.376, 0.9146], ["O", 0.6569, 0.6526, 0.0133], ["O", 0.3683, 0.5494, 0.5807], ["Ti", 0.5227, 0.155, 0.3767], ["O", 0.3741, 0.0956, 0.4006], ["O", 0.3312, 0.0393, 0.1454], ["O", 0.78, 0.7799, 0.4531], ["O", 0.5961, 0.082, 0.5185], ["Hf", 0.6273, 0.4828, 0.3388], ["O", 0.0262, 0.5702, 0.7968], ["O", 0.6372, 0.4171, 0.9495], ["O", 0.9674, 0.7091, 0.1511], ["O", 0.8405, 0.2839, 0.8683], ["O", 0.5669, 0.1522, 0.0521], ["O", 0.9155, 0.9406, 0.3114], ["O", 0.1332, 0.9453, 0.5038], ["Ti", 0.2948, 0.618, 0.0338], ["O", 0.8944, 0.8981, 0.6496], ["O", 0.6374, 0.3024, 0.3991], ["O", 0.3541, 0.2313, 0.9797], ["O", 0.4228, 0.2272, 0.6259], ["O", 0.954, 0.7877, 0.8831], ["O", 0.9878, 0.0347, 0.8411]]}, "run_times": ["r²SCAN and HSE06 on the channel's crystal in our DFT code (4 atoms): 11 s on 16 vCPUs (Intel Xeon).", "melt, quench and vibrations of the glass with PET-MAD, 6 runs (105 atoms): 1,919 to 3,175 s each on 4 vCPUs (AMD EPYC).", "r²SCAN relaxation of the glass in our DFT code, 6 runs (105 atoms): 136 to 359 s each on 16 vCPUs (AMD EPYC).", "levels of the glass in our DFT code, once with HSE06 and twice with dielectric-dependent PBE0, 6 runs (105 atoms): 445 to 846 s each on 16 vCPUs (AMD EPYC, Intel Xeon).", "melt and quench of the insulator on the channel with PET-MAD, 10 runs (282 atoms): 1,068 to 2,437 s each on 16 vCPUs (AMD EPYC, Intel Xeon).", "r²SCAN relaxation of the stack in our DFT code, 10 runs (372 atoms): 495 to 902 s each on 16 vCPUs (AMD EPYC, Intel Xeon)."]}